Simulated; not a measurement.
{"formula": "Na2PdAuIn4", "space_group": "Amm2", "property": "plasma frequency and Fermi velocity", "method": {"name": "r²SCAN", "program": "The DFT code and BoltzTraP2 26.3.1", "known_error": "In our tests on 28 metals, its plasma frequencies missed the measured ones by 13% in the median and were mostly too high, most of all in the magnets Fe and FeSn, at 1.7 and 2.6 times the measured."}, "notes": ["BoltzTraP2 interpolated the bands from 1328 irreducible k-points. The sums over the Fermi surface are at 300 K, without spin–orbit coupling. The plasma frequency is Drude's, unscreened. All electrons are taken to have one mean free path λ, which isn't calculated. Correlations that make electrons heavier are left out."], "values": {"plasma_frequency_eV": 4.85, "rms_fermi_velocity_1e5_m_per_s": 7.52, "resistivity_times_mean_free_path_1e-16_ohm_m2": 16.7, "lowest_plasma_frequency_eV": 3.99, "highest_plasma_frequency_eV": 5.27, "resistivity_times_mean_free_path_along_best_axis_1e-16_ohm_m2": 14.5, "resistivity_times_mean_free_path_along_worst_axis_1e-16_ohm_m2": 22.6}, "structure": {"cell": {"a": 8.018, "b": 4.395, "c": 10.25}, "sites": [["Na", "2a", 0, 0, 0], ["Na", "2b", 0.5, 0, 0.1328], ["Pd", "2a", 0, 0, 0.2839], ["Au", "2b", 0.5, 0, 0.8468], ["In", "4c", 0.1911, 0, 0.7078], ["In", "4c", 0.2965, 0, 0.4217]], "relaxed_in": "r²SCAN", "starting_structure": "a calculated one from the Open Quantum Materials Database"}, "ground_state": {"method": "r²SCAN", "program": "dft", "energy_above_hull_meV_per_atom": 3, "magnetic_order": "none"}, "notes_on_the_results": {"notes": ["The plasma frequency is 5.27 eV along b, 5.19 along a and 3.99 along c, with a root mean square of 4.85. On their own k-mesh, these sums have 0.36 states per eV and atom at the Fermi level.", "The resistivity times λ is 14.5 × 10⁻¹⁶ Ω m² along b, 15.0 along a and 22.6 along c, with a harmonic mean of 16.7."]}, "run_times": {"this_property": ["r²SCAN single point with band energies (8 atoms, 240 k-points, bands at 90 k-points): 39 s on 4 vCPUs (Intel Xeon).", "r²SCAN single point with band energies, 6 runs (8 atoms, 240 k-points): from 15 s to 43 s (both of those: bands at 320 k-points) on 16 vCPUs, summing to 2.6 min.", "BoltzTraP2, band interpolation and Boltzmann transport, 4 runs (8 atoms, 5 bands): from 6 s (90 irreducible k-points) to 13 s (1,328 irreducible k-points) on 4 vCPUs (AMD EPYC), summing to 35 s.", "Together these used 47 vCPU-minutes."]}}